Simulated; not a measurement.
{"film": "amorphous In–Ga–Zn oxide (In:Ga:Zn = 1:4:1)", "defect": "an oxygen vacancy", "method": "Plane-wave PAW DFT in VASP 6.6.1, with the potentials In_d, Ga_d_GW, Zn, O and H, at 450 eV, in a periodic amorphous cell of about 72 metal atoms, made self-consistent at the one k-point (¼, ¼, ¼). Each run begins with a rough one in PBEsol, which in a charged cell gives a BRMIX warning, as it starts from neutral atoms. Every run is a single point at a structure that r²SCAN relaxed in our DFT code, in a cell that a learned potential had quenched. A defect's structure is a minimum from a search about one site. It needn't be the lowest there, nor its charge the stable one. The cell has one defect for about 100 O, and a uniform background cancels any charge. Its O are matched to the perfect film's by the least movement, which also names any vacant site, and a distance from the defect is from the nearest of that site and its H. r²SCAN and LAK are meta-GGAs, and HSE06 is a screened hybrid. A quadrupole coupling, as NMR sees it, is C_Q = eQV_zz/h, where V_zz is the largest principal value in size of the electric field gradient at the nucleus, with the atoms at rest and no spin. η is that tensor's asymmetry, from 0 to 1, and near 1 the sign of C_Q means little. Q is 2.85783 for ²H, −25.58 for ¹⁷O, 772 for ¹¹⁵In, 107 for ⁷¹Ga and 122 for ⁶⁷Zn, in mb (Pyykkö, Mol. Phys. 116, 1328, 2018), the last good to 8%. The cores are frozen, so their polarisation is left out. The atoms described are any H, any hydroxyl's O, the nearest metal to any H on metal and, where electrons are trapped, the nearby metal or pair of metals whose spheres gain most s electrons in r²SCAN. Beside an H, those must also match the metals that hold the electrons in our DFT code. If that leaves no O or no metal, the most changed one is added, which is that within 4 Å whose 1s level the defect moves most, up or down. In, Ga and Zn count as bonded to O within 2.65, 2.35 and 2.5 Å, and to H within 2.45, 2.2 and 2.25, and H to O within 1.3.", "film's_making": "The film is modelled by 8 cubic, periodic and stoichiometric cells of 174 atoms, with no surface and no hydrogen of their own. A learned potential cooled each from a melt, at 10 K/ps from 1,900 to 700 K, at no pressure. r²SCAN relaxed the cells to zero pressure, though a cube keeps a shear stress of about 1 GPa, and aged them: it put a vacancy (neutral, and +2) or a proton at each O, or a hydride beside each metal atom, relaxed, undid that and relaxed again, and kept any form that was over 0.04 eV lower with no O–O or metal–metal bond. A wider search can still find lower ones. A sputtered or ALD film isn't made so, and its structure may differ.", "known_errors": "Against PySCF's r²SCAN with all electrons in 11 small molecules, the gradients at In, Ga and Zn were on average 10 to 12% too small with the usual potentials, and 2 to 4% with semicore ones, which free the next s and p shells. With either they were about 4% too small at O, and 3% too large at H. In four cells of amorphous InGaZnO₄, semicore potentials raised In's by 10%, Ga's by 9% and Zn's by 4%. No value here is corrected for that. In five defects' cells with the usual potentials, a cutoff of 600 eV or four k-points moved an element's in r²SCAN by under 1% on average. No larger cell was tried, and no second code has repeated a film.", "lab_check": "Against seven measured couplings of Zn, Ga and O in crystalline oxides and hydroxides, r²SCAN's median miss was 20%, which misses our bar of 15%, LAK's 20% and HSE06's 18%. r²SCAN's were 20 to 26% too small at three Ga, 43% at the one Zn, and up to 17% too large at three O. With semicore potentials, which we tried afterwards, its median miss was 18%. We found none at In or H, or in a film.", "series": "Quadrupole couplings: oxygen vacancies in amorphous In–Ga–Zn oxide (In:Ga:Zn = 1:4:1)", "cell": {"name": "cell 8, site 169", "atoms_with_no_defect": "In12 Ga48 Zn12 O102", "side_Å": 12.8, "film's_density_g/cm³": 5.53}, "charge": "+2", "metals_about_the_vacant_site_in_the_perfect_film": "InGa2Zn", "atoms_within_4_Å_of_the_defect_or_described_below,_by_their_numbers_in_this_cell,_xyz_in_Å": "the vacant site: 0.00 0.00 0.00; In 5: -1.11 -1.23 1.68; Ga 58: -2.13 -0.40 -1.17; Zn 62: 2.51 -0.98 -0.42; O 171: -1.97 1.48 -1.21; Ga 36: 0.48 2.76 0.40; O 149: 0.54 2.43 -1.46; O 83: -2.74 -0.76 0.57; O 97: -1.44 -2.11 -1.49; O 95: -1.07 2.42 1.34; O 85: 0.26 -2.81 0.95; O 165: 2.74 0.84 -1.07; O 92: 2.54 -0.90 1.46; O 124: 1.80 2.03 1.43; O 125: 1.68 -2.14 -1.63; Zn 71: 1.67 0.53 2.68; O 155: 0.46 -1.08 3.00; Ga 39: -0.74 1.75 -2.73; O 127: -1.51 0.11 -3.23; In 9: 0.13 -3.51 -1.05; O 104: -2.12 0.23 3.01; Ga 22: 1.77 -2.46 2.20; Ga 45: 3.29 1.87 0.36; Ga 51: 2.20 1.80 -2.58", "about_this_form": ["The film doesn't go back once this defect is undone, so its changes include a lasting rearrangement."], "nuclei": [{"nucleus": "¹⁷O of atom 127", "is": "the most changed O within 4 Å", "neighbours_(and_how_many_O_each_metal_has)": "Ga at 1.79 Å (4 O), Ga at 1.88 Å (5 O), Ga at 2.21 Å (5 O)", "from_the_defect_Å": 3.57, "in_the_perfect_film": "Ga at 1.81 Å (4 O), Ga at 1.92 Å (5 O), Ga at 1.97 Å (5 O)", "moved_from_there_Å": 0.22, "in_the_perfect_film_in_r²SCAN": {"C_Q_MHz": 4.0, "η": 0.56}, "C_Q_MHz": {"r²SCAN": -3.5, "LAK": -3.32, "HSE06": -3.62}, "η": {"r²SCAN": 0.78, "LAK": 0.82, "HSE06": 0.74}}, {"nucleus": "⁶⁷Zn of atom 71", "is": "the most changed metal within 4 Å", "neighbours": "O at 1.96, 2.04, 2.04, 2.07 and 2.25 Å; nearest metal Ga at 3.03 Å", "from_the_defect_Å": 3.2, "in_the_perfect_film": "O at 1.94, 2.00, 2.05, 2.09 and 2.39 Å; nearest metal Ga at 2.81 Å", "moved_from_there_Å": 0.25, "in_the_perfect_film_in_r²SCAN": {"C_Q_MHz": -17.5, "η": 0.39}, "C_Q_MHz": {"r²SCAN": -10.9, "LAK": -11.2, "HSE06": -11.2}, "η": {"r²SCAN": 0.47, "LAK": 0.47, "HSE06": 0.45}}], "other_atoms_within_4_Å": {"columns": "the atom (and its neighbours), its distance from the defect in Å, C_Q in MHz in the perfect film in r²SCAN, the same here in r²SCAN, LAK and HSE06, and η here in r²SCAN", "rows": ["In 5 (5 O, was 6 O) 2.36 154 -366 -362 -391 0.89", "Ga 58 (5 O) 2.46 13.3 18.3 18.4 19.1 0.95", "Zn 62 (4 O) 2.73 20.1 38.9 39.7 39.7 0.51", "O 171 (InGa2) 2.75 3.40 4.80 4.50 4.98 0.91", "Ga 36 (4 O) 2.83 13.9 15.9 15.9 16.8 0.61", "O 149 (Ga3Zn) 2.89 -3.83 -3.20 -3.04 -3.33 0.15", "O 83 (In2Ga, was In2Ga2) 2.90 3.99 4.83 4.54 5.06 0.48", "O 97 (InGa2) 2.96 5.40 6.30 5.90 6.53 0.50", "O 95 (InGa2) 2.96 6.35 5.74 5.32 5.97 0.94", "O 85 (In2Ga2) 2.97 -1.55 1.35 1.29 1.38 0.58", "O 165 (Ga2Zn) 3.06 5.37 5.37 5.10 5.48 0.53", "O 92 (GaZn2, was Ga2Zn2) 3.06 4.51 3.58 3.37 3.70 0.48", "O 124 (Ga2Zn) 3.07 4.60 4.70 4.33 4.87 0.37", "O 125 (InGaZn) 3.17 5.02 5.26 4.82 5.49 0.16", "O 155 (In2GaZn) 3.22 1.62 1.84 1.67 2.01 0.78", "Ga 39 (5 O) 3.32 -7.2 -13.1 -13.2 -13.6 0.88", "In 9 (6 O) 3.66 -58 -78 -78 -82 0.85", "O 104 (In3Ga) 3.69 3.30 2.98 2.71 3.16 0.26", "Ga 22 (6 O) 3.74 20.6 -16.7 -16.8 -17.4 0.56", "Ga 45 (4 O) 3.81 -4.8 4.6 4.6 4.7 0.78", "Ga 51 (5 O) 3.84 -19.7 -20.3 -20.4 -21.0 0.45"]}, "run_times": ["r²SCAN ground state, with core levels and field gradients, in VASP, 2 runs (173 to 174 atoms): 751 to 799 s each on 16 vCPUs (AMD EPYC).", "LAK ground state, with core levels and field gradients, in VASP (173 atoms): 742 s on 16 vCPUs (AMD EPYC).", "HSE06 ground state, with core levels and field gradients, in VASP (173 atoms): 4,001 s on 16 vCPUs (AMD EPYC)."]}